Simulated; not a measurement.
{"formula": "Y2Bi2O7", "space_group": "Cm", "property": "phonon spectrum", "method": {"name": "harmonic phonons by finite displacements in r²SCAN", "program": "Our DFT code for the forces and phonopy 4.13 for the dynamical matrices, with our own scripts for the force constants, their interpolation and the sums", "known_error": "In our tests of r²SCAN, 11 of 136 crystals with a measured structure had an imaginary mode, and in 7 crystals whose lowest mode was at 20i to 73i cm⁻¹, VASP's lay within 9 cm⁻¹ of it. Those tests had phonopy's usual interpolation, and not this one, which hasn't been tested against measurement. It's least sure for the softest sound waves, which it can make too stiff or too soft, above all in layers, chains or molecules."}, "notes": ["The force constants are from frozen waves at 6 distinct wavevectors, on a superlattice that is at least 10 Å across.", "The LO–TO splitting is from Born charges and ε∞ found by perturbation theory in our DFT code with r²SCAN.", "The optical frequencies at Γ are without the shift of the longitudinal modes.", "The zone's boundary is listed only where a wave doubles the cell.", "A negative frequency is an imaginary one.", "Wavevectors q are in the reciprocal axes of the conventional cell.", "The vibrations are calculated without spin–orbit coupling, which can shift them with such heavy atoms.", "The remaining notes are on the crystal's structure and ground state.", "The gap in r²SCAN is typically 20 to 30% too narrow, by our tests."], "caution": "Some of these results are doubtful; see the notes after them.", "values": {"has_imaginary_modes": true, "most_imaginary_frequency_cm-1": -50, "most_imaginary_at": "q = (0, 0, 1/2)", "highest_frequency_cm-1": 657, "optical_frequencies_at_gamma_cm-1": [31, 80, 102, 111, 136, 155, 166, 170, 195, 197, 217, 221, 239, 260, 280, 283, 298, 327, 373, 382, 389, 412, 477, 511, 547, 552, 574, 601, 605, 624], "highest_longitudinal_frequency_at_gamma_cm-1": 645, "frequencies_at_zone_boundary_cm-1": {"q = (0, 0, 1/2)": [-50, 53, 73, 78, 99, 118, 122, 138, 142, 163, 185, 194, 208, 224, 228, 241, 256, 260, 298, 311, 371, 381, 395, 427, 437, 481, 521, 540, 557, 580, 600, 605, 657], "q = (1, 0, 0)": [-21, 63, 91, 102, 108, 114, 129, 139, 147, 163, 177, 210, 221, 222, 236, 260, 271, 294, 294, 330, 351, 363, 424, 431, 458, 469, 492, 511, 552, 587, 608, 628, 637], "q = (1/2, 1/2, 0)": [34, 56, 63, 85, 98, 111, 117, 144, 159, 180, 185, 194, 204, 206, 227, 251, 272, 281, 292, 315, 350, 367, 391, 418, 444, 485, 518, 552, 570, 579, 606, 622, 630], "q = (1, 0, 1/2)": [61, 70, 79, 90, 97, 118, 119, 126, 166, 179, 182, 184, 221, 234, 238, 250, 279, 295, 328, 356, 398, 404, 408, 420, 440, 469, 505, 526, 542, 568, 601, 616, 628], "q = (1/2, 1/2, 1/2)": [62, 69, 79, 84, 94, 120, 134, 155, 165, 169, 179, 189, 204, 223, 230, 241, 266, 279, 310, 348, 368, 392, 398, 417, 459, 487, 511, 533, 538, 562, 598, 627, 638]}, "dispersion_cm-1": {"(ζ, 0, 0)": {"ζ = 0": [0, 0, 0, 31, 89, 102, 112, 136, 155, 166, 171, 195, 207, 221, 222, 250, 275, 280, 298, 303, 330, 373, 382, 399, 453, 511, 546, 552, 558, 587, 605, 606, 631], "ζ = 1/2*": [22, 50, 78, 79, 100, 101, 118, 149, 157, 171, 185, 195, 207, 215, 223, 253, 280, 280, 301, 328, 331, 369, 392, 416, 445, 497, 522, 533, 562, 581, 609, 624, 627], "ζ = 1": [-21, 63, 91, 102, 108, 114, 129, 139, 147, 163, 177, 210, 221, 222, 236, 260, 271, 294, 294, 330, 351, 363, 424, 431, 458, 469, 492, 511, 552, 587, 608, 628, 637]}, "(0, ζ, 0)": {"ζ = 0": [0, 0, 0, 56, 80, 111, 118, 136, 158, 170, 189, 197, 199, 217, 231, 239, 260, 283, 287, 299, 327, 377, 389, 412, 451, 477, 547, 550, 574, 580, 601, 624, 636], "ζ = 1/2*": [20, 52, 67, 91, 95, 111, 127, 146, 150, 169, 176, 199, 215, 217, 239, 250, 256, 288, 294, 322, 325, 374, 405, 425, 445, 478, 516, 538, 561, 590, 602, 628, 634], "ζ = 1": [-21, 63, 91, 102, 108, 114, 129, 139, 147, 163, 177, 210, 221, 222, 236, 260, 271, 294, 294, 330, 351, 363, 424, 431, 458, 469, 492, 511, 552, 587, 608, 628, 637]}, "(0, 0, ζ)": {"ζ = 0": [0, 0, 0, 31, 88, 102, 113, 137, 155, 166, 177, 195, 197, 220, 221, 245, 280, 283, 298, 300, 361, 373, 382, 391, 436, 490, 511, 552, 563, 598, 605, 624, 639], "ζ = 1/4*": [-38, 34, 60, 63, 95, 109, 117, 136, 150, 164, 183, 192, 202, 220, 229, 241, 270, 273, 298, 306, 371, 371, 389, 409, 435, 486, 515, 547, 559, 590, 602, 611, 651], "ζ = 1/2": [-50, 53, 73, 78, 99, 118, 122, 138, 142, 163, 185, 194, 208, 224, 228, 241, 256, 260, 298, 311, 371, 381, 395, 427, 437, 481, 521, 540, 557, 580, 600, 605, 657]}}, "density_of_states": {"bin_width_cm-1": 40, "percent_of_modes": [2, 7, 10, 8, 9, 10, 7, 6, 4, 6, 5, 3, 5, 5, 5, 7, 1], "percent_imaginary": 0.2}, "mean_frequency_cm-1": null, "zero_point_energy_meV_per_atom": null, "vibrational_entropy_J_per_K_mol_atoms": null, "isochoric_heat_capacity_J_per_K_mol_atoms": null}, "structure": {"cell": {"a": 7.387, "b": 8.129, "c": 5.318, "beta": 96.14}, "sites": [["Y", "4b", 0, 0.2359, 0], ["Bi", "2a", 0.2248, 0, 0.5027], ["Bi", "2a", 0.7373, 0, 0.5279], ["O", "2a", 0.0187, 0, 0.7469], ["O", "2a", 0.4362, 0, 0.7855], ["O", "2a", 0.9793, 0, 0.25], ["O", "4b", 0.2319, 0.2996, 0.7819], ["O", "4b", 0.2924, 0.1912, 0.278]], "relaxed_in": "r²SCAN", "starting_structure": "a calculated one from the Alexandria database"}, "ground_state": {"method": "r²SCAN", "program": "our DFT code", "energy_above_hull_meV_per_atom": 79, "magnetic_order": "none"}, "notes_on_the_results": {"notes": ["For the interpolation, each force constant, apart from the dipoles' part, which is summed by Ewald's method, is shared among its pair's periodic images, with weights that fall as the seventh power of their distance, and the shares are then adjusted to meet Born and Huang's conditions of rotational invariance and zero stress. That leaves the modes at the superlattice's own wavevectors as they were calculated.", "There are imaginary modes at 2 of the 6 wavevectors that were calculated. The lowest calculated mode is 50i cm⁻¹ at q = (0, 0, 1/2). It has 43% of its kinetic energy on O, 37% on Bi and 21% on Y, and moves the atoms mostly along b. O moves furthest. So the crystal would distort at 0 K, unless zero-point motion prevents it. Heat can make such a structure stable, which harmonic phonons can't show.", "The sums over the modes don't count as values, since they need every mode to be real. With every imaginary mode, which is 0.2% of all, taken as a real one of the same size, the sums over the zone give a mean frequency of 305 cm⁻¹, a zero-point energy of 56.7 meV per atom, and at 298 K an entropy of 23.7 and a heat capacity of 20.2 J/(K·mol of atoms).", "The dispersion's lines are in the reciprocal axes of the conventional cell, and run from Γ up to the wave that doubles the primitive cell. A point with * is interpolated, which is least sure for the lowest branches, and can make a real mode imaginary, or an imaginary one real. At ζ = 0 the longitudinal modes have their shift for that direction."]}, "run_times": {"this_property": ["Our DFT code, r²SCAN single point (11 atoms, 192 k-points): 26 s on 4 vCPUs (AMD EPYC).", "Our DFT code, r²SCAN single point, 161 runs: from 7 s (11 atoms, 192 k-points) to 24 s (22 atoms, 96 k-points) on 16 vCPUs (AMD EPYC), summing to 42 min.", "Our DFT code, r²SCAN DFPT permittivity and Born charges with their ground state (11 atoms, 96 k-points, further k-points of its own for the field's response): 13 s on 16 vCPUs (AMD EPYC).", "phonopy, phonon spectrum and thermal properties from given force constants (11 atoms): 4 s on 4 vCPUs (AMD EPYC).", "phonopy, phonon spectrum and thermal properties from given force constants (11 atoms): 15 s on 1 vCPU (Intel Xeon).", "phonopy, phonon density of states from given force constants (11 atoms): 5 s on 1 vCPU (Intel Xeon).", "phonopy, phonon dispersion from given force constants (11 atoms): 1 s on 1 vCPU (Intel Xeon).", "Together these used 11 vCPU-hours."]}}